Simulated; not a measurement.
{"formula": "CuWO4", "space_group": "P-1", "property": "the elastic constants, and the bulk, shear and Young's moduli, in a hybrid", "method": {"name": "small strains in a hybrid, starting from the crystal as relaxed in HSEsol", "program": "dft", "run_in": "HSEsol", "as_run": ["The DFT code strained the relaxed crystal in HSEsol. Its stresses aren't corrected for its coarse k-mesh, since we make no such correction for a magnetic insulator."], "by_quantity": ["bulk modulus: HSEsol, Hill's mean"], "in_general": "The crystal is strained slightly along each independent direction, in the hybrid that relaxed it and its own magnetic order. Each cell's atoms are relaxed on a coarse k-mesh, and r²SCAN's change of stress on a fine one corrects for that, except in a magnetic or correlated insulator, or where a strain nearly closes r²SCAN's gap. The moduli are Hill's means at 0 K. The DFT code relaxes the crystal and each strained cell's atoms, and gives the stresses. Our own scripts combine them and fit the constants."}, "notes": ["The DFT code strained the relaxed crystal in HSEsol. Its stresses aren't corrected for its coarse k-mesh, since we make no such correction for a magnetic insulator."], "caution": "Some of these results are doubtful; see the notes after them.", "values": {"bulk_modulus_in_GPa": 123, "shear_modulus_in_GPa": 61, "Young's_modulus_in_GPa": 157}, "structure": {"cell": {"a": 4.696, "b": 4.834, "c": 5.83, "alpha": 87.84, "beta": 81.99, "gamma": 87.02}, "sites": [["Cu", "2i", 0.0061, 0.2468, 0.3441], ["W", "2i", 0.479, 0.255, 0.8283], ["O", "2i", 0.234, 0.9023, 0.3799], ["O", "2i", 0.25, 0.4293, 0.651], ["O", "2i", 0.2849, 0.9478, 0.9117], ["O", "2i", 0.2868, 0.429, 0.1209]], "relaxed_in": "HSEsol", "starting_structure": "a measured one from the Crystallography Open Database"}, "notes_on_the_results": {"notes": ["Elastic constants in GPa (atoms relaxed under strains of about 1%, x along a and y in the plane of a and b): C₁₁ = 203, C₁₂ = 116, C₁₃ = 114, C₂₂ = 310, C₂₃ = 118, C₃₃ = 209, C₄₄ = 84.0, C₅₅ = 60.9, C₆₆ = 81.2, C₁₄ = −9.4, C₁₅ = −58.1, C₁₆ = −41.8, C₂₄ = −24.4, C₂₅ = −24.0, C₂₆ = −63.4, C₃₄ = −33.7, C₃₅ = −53.3, C₃₆ = −13.6, C₄₅ = 6.1, C₄₆ = 0.4, C₅₆ = −4.2.", "A polycrystal, by Hill's mean: bulk modulus 123 GPa, shear modulus 61.0 GPa, Young's modulus 157 GPa, Poisson's ratio 0.29. The crystal is so anisotropic that the mean is only a rough guide, since Reuss's and Voigt's bounds put the bulk modulus between 88.6 and 157 GPa."]}, "run_times": {"this_calculation": ["HSEsol relaxation in a fixed cell for the elastic constants, 13 runs (24 atoms, 24 k-points, spin-polarised): from 15 min (4 steps) to 65 min (11 steps) on 16 vCPUs, summing to 5.5 h."]}}